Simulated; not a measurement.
{"formula": "RbF", "space_group": "Fm-3m", "property": "the electronic and static permittivities, Born charges and optical vibrations at Γ", "method": {"name": "the dielectric response, starting from the crystal as relaxed in HSE06", "program": "our DFT code", "run_in": "HSE06", "as_run": ["Our DFT code calculated the response to a field and the vibrations at Γ by perturbation theory in HSE06, for the relaxed crystal."], "by_quantity": ["birefringence: HSE06, of the electrons alone, at long wavelengths; in size", "refractive index: HSE06, of the electrons alone, at long wavelengths"], "in_general": "Perturbation theory gives the electronic permittivity and, except in most magnets, the Born charges. Where it can't take the ground state's functional, another stands in. Harmonic vibrations give the ions' part. Against measurements, r²SCAN's electronic permittivity was typically 5% off (HSE06's 2%), at worst 31% high or 66% low, and the top frequency 3%. Across 120 crystals, r²SCAN's static permittivity was typically 4% off below 20, and 21% above. Our DFT code gives the electrons' response and force constants. A repeat uses VASP. Our own scripts take slopes where runs give only forces or Berry phases, impose symmetry and sum rules, find the modes, and apply Gonze and Lee's formulas."}, "notes": ["Our DFT code calculated the response to a field and the vibrations at Γ by perturbation theory in HSE06, for the relaxed crystal."], "values": {"electronic_permittivity": 1.97, "static_permittivity": 7.0, "refractive_index": 1.403, "birefringence": 0, "lowest_optical_vibration_at_Γ_in_cm⁻¹": 140, "highest_vibration_at_Γ_without_the_longitudinal_shift_in_cm⁻¹": 140, "highest_vibration_at_Γ_with_the_longitudinal_shift_in_cm⁻¹": 263}, "structure": {"cell": {"a": 5.691}, "sites": [["Rb", "4a", 0, 0, 0], ["F", "4b", 0.5, 0.5, 0.5]], "relaxed_in": "HSE06", "starting_structure": "a measured one from the Crystallography Open Database"}, "notes_on_the_results": {"notes": ["Electronic permittivity ε∞, with the ions held: 1.97. Well below the gap and above the vibrations, the mean gives a refractive index of 1.403.", "Born charges in e, as means over directions: Rb +1.19, F −1.19.", "Static permittivity, with the ions free and the cell held: 6.97. The ions' part comes from the vibration at 140 cm⁻¹, whose kinetic energy is 82% F and 18% Rb.", "Optical vibrations at Γ, without the longitudinal shift, in cm⁻¹: 140* (×3). Those marked * are infrared-active. With the field that a long polar wave brings, the highest frequency in any direction is 263 cm⁻¹."]}, "run_times": {"this_calculation": ["Our DFT code, HSE06 DFPT Γ-point phonons with their ground state (2 atoms, 6×6×6 k-mesh): 12 s on 16 vCPUs (Intel Xeon).", "Our DFT code, HSE06 single point (2 atoms, 4×4×4 k-mesh): 2 s on 16 vCPUs (Intel Xeon).", "Our DFT code, HSE06 DFPT permittivity and Born charges with their ground state (2 atoms, 4×4×4 k-mesh, 4×4×4 k-mesh for the field's response in a reduced basis, 3×3×3 k-mesh for the exact exchange in that response): 29 s on 16 vCPUs (Intel Xeon).", "Together these used 11 vCPU-minutes."]}}